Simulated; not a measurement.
{"formula": "C18H32N4O4", "space_group": "P-1", "property": "effective masses", "method": {"name": "r²SCAN+rVV10 without spin–orbit coupling or phonons, as the bare bands' conductivity masses, averaged over each edge's carriers at 300 K", "program": "The DFT code and BoltzTraP2 26.3.1"}, "notes": ["A carrier's mass is the harmonic mean over directions.", "The distance to the next band is the least at one k-point, among the states within 0.1 eV of the edge.", "A density-of-states mass gives the effective density of states at 300 K, and can lie under the conductivity mass where a band isn't parabolic.", "Values are capped at 50 mₑ. A heavier mass is only rough, and the interpolation's noise can make it far too light.", "Coordinates of k are in the reciprocal axes of the conventional cell.", "The remaining notes are on the crystal's structure and ground state.", "In a crystal of molecules, the gap in r²SCAN+rVV10 was typically 35 to 45% narrower than by G₀W₀ in our tests."], "caution": "Some of these results are doubtful; see the notes after them.", "structure": {"cell": {"a": 5.858, "b": 7.195, "c": 12.085, "alpha": 72.76, "beta": 87.37, "gamma": 87.02}, "sites": [["C", "2i", -0.0096, 0.3439, 0.3256], ["C", "2i", 0.02, 0.7877, 0.0249], ["C", "2i", 0.1569, 0.9205, 0.9249], ["C", "2i", 0.2052, 0.1084, 0.9515], ["C", "2i", 0.2377, 0.301, 0.3643], ["C", "2i", 0.2606, 0.3278, 0.4837], ["C", "2i", 0.3434, 0.2448, 0.8553], ["C", "2i", 0.3164, 0.0938, 0.3667], ["C", "2i", 0.4269, 0.4606, 0.1736], ["H", "2i", 0.0252, 0.6683, 0.7615], ["H", "2i", 0.0142, 0.3467, -0.0054], ["H", "2i", 0.0599, 0.9554, 0.8455], ["H", "2i", 0.0677, 0.5097, 0.6737], ["H", "2i", 0.1221, 0.7604, 0.6156], ["H", "2i", 0.1185, 0.7478, 0.1041], ["H", "2i", 0.1507, 0.2298, 0.5479], ["H", "2i", 0.2117, 0.4771, 0.4825], ["H", "2i", 0.2164, 0.99, 0.4334], ["H", "2i", 0.3039, 0.0745, 0.0307], ["H", "2i", 0.3166, 0.8467, 0.9079], ["H", "2i", 0.2943, 0.0679, 0.2837], ["H", "2i", 0.4049, 0.3865, 0.9749], ["H", "2i", 0.436, 0.2956, 0.5127], ["H", "2i", 0.4592, 0.5475, 0.3138], ["H", "2i", 0.5033, 0.9335, 0.6124], ["O", "2i", 0.3698, 0.2284, 0.7573], ["O", "2i", 0.3467, 0.3546, 0.122], ["N", "2i", 0.3882, 0.4442, 0.2857], ["N", "2i", 0.4324, 0.3911, 0.8892]], "relaxed_in": "r²SCAN+rVV10", "starting_structure": "a measured one from the Crystallography Open Database"}, "values": {"electron_mass_mₑ": 13, "electron_masses_by_direction_mₑ": {"at 2° from b": 4.9, "normal to the bc plane": 40, "at 3° from the normal to the ab plane": "over 50"}, "electron_density_of_states_mass_mₑ": 11, "effective_density_of_conduction_states_at_300_K_per_cm3": 9.4e+20, "conduction_bottom_at": "near k = (0.32, 0.42, 0.32)", "distance_to_the_next_conduction_band_eV": 0.1, "hole_mass_mₑ": 11, "hole_masses_by_direction_mₑ": {"at 4° from [110]": 4.3, "at 8° from [1−10]": 27, "at 2° from the normal to the ab plane": "over 50"}, "hole_density_of_states_mass_mₑ": 14, "effective_density_of_valence_states_at_300_K_per_cm3": 1.3e+21, "valence_top_at": "zone-boundary point k = (0.5, 0.5, 0.5)", "distance_to_the_next_valence_band_eV": 0.0}, "ground_state": {"method": "r²SCAN+rVV10", "program": "dft", "energy_above_hull_meV_per_atom": 81, "magnetic_order": "none"}, "notes_on_the_results": {"notes": ["The conduction band comes within 0.02 eV of its bottom at the zone-boundary point k = (0.5, 0.5, 0.5) too.", "Electrons, whose edge lies at a point near k = (0.32, 0.42, 0.32): 4.90 mₑ at 2° from b, 39.5 normal to the bc plane and 100 at 3° from the normal to the ab plane, with a harmonic mean of 12.5. Their band comes within 0.02 eV of that edge at the zone-boundary point k = (0.5, 0.5, 0.5), where the gap counts as direct. Their density-of-states mass, with all bands and valleys, is 11.2 mₑ. At the edge's own wavevector, the next band lies 0.32 eV higher. Among the states within 0.1 eV of the edge, that vertical distance falls to about 0.10 eV.", "Holes, whose edge lies at the zone-boundary point k = (0.5, 0.5, 0.5): 4.27 mₑ at 4° from [110], 26.6 at 8° from [1−10] and 140 at 2° from the normal to the ab plane, with a harmonic mean of 10.8. Their density-of-states mass, with all bands and valleys, is 14.2 mₑ. At the edge's own wavevector, the next band lies 0.22 eV lower. Among the states within 0.1 eV of the edge, that vertical distance falls to zero.", "HSE06 puts the valence top at zone-boundary point k = (0, 0, 0.5), so the holes' masses may differ from these.", "The remaining notes are on the crystal's structure and ground state.", "Its volume ends 9% smaller than in the measured structure from which it began. The calculation leaves out thermal and zero-point expansion."], "on_the_method": {"known_error": "We have no test on crystals of molecules or on bands as narrow as its electrons' and holes', whose masses depend strongly on the functional, and whose real carriers often hop as small polarons."}}, "run_times": {"this_property": ["r²SCAN+rVV10 single point with band energies, 6 runs (58 atoms, 24 k-points): from 12 s (bands at 2 k-points) to 41 s (bands at 320 k-points) on 16 vCPUs, summing to 2.5 min.", "BoltzTraP2, band interpolation and Boltzmann transport (58 atoms, 7 bands, 429 irreducible k-points): 5 s on 4 vCPUs (AMD EPYC).", "Together these used 40 vCPU-minutes."]}}